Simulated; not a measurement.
{"series": "A radical breaks one of a surface atom's bonds (the etchant: H; the surface: β-Si₃N₄(0001) with 6.0 F and 6.0 NH per nm²; the site: 1; the atom's end groups at first: F; the atom that the radical attacks: its neighbour; the kind of bond: one to the solid; the earlier steps' gas: HF)", "what_changes": "the number of earlier steps on that atom", "about": "These values are gathered from the members' own records, and the series may have further members that aren't given here. A pair of members is compared in the methods that have both. The methods disagree on it if two put it in opposite orders, each by more than any stated margin, and it's otherwise too close to tell if one is within that margin. Signs are counted likewise. A percentage is null where the mean size is within the margin. Agreement between methods doesn't show that they're right.", "quantities": [{"quantity": "the reaction energy, in eV", "methods_and_checks": ["Plane-wave PAW DFT on slabs in VASP 6.6.1, with no zero-point terms. A learned potential proposed the structures, r²SCAN+rVV10 converged them, and any other method is a single point on those. For five abstractions of H from silanes and germane by H or Br atoms in the gas, whose measured activation energies are 0.03 to 0.22 eV, r²SCAN+rVV10 and HSE06-D3(BJ) gave no barrier, and CCSD(T) on r²SCAN+rVV10's paths was 67% too low, so all missed our mark. The highest step of one atom's removal didn't predict the measured activation energies of eight whole etches of Si and SiO₂, and missed our mark. Three of those, all by halogens or their atoms, had a stage for which no path to a stable product was found, and the other five were off by 0.8 eV on average (about 80%). These checks, and any counts of repeated searches, are from calculations in our DFT code, another code. The quickest 26 of 28 steps that were searched afresh in both codes had the same sort of outcome, though in one a search found only a part of the path. Their r²SCAN+rVV10 barriers and other energies differed by a mean 0.018 eV (under 2%), and by at most 0.05 eV but for two reaction energies (0.13 and 0.28 eV), whose searches probably found different products. The other 2 weren't compared. RPBE has no dispersion term, so can put a state that dispersion binds, as it does a large adsorbed molecule, far too high. The methods' agreement is therefore also counted without it."], "members": [{"member": "1, (*N)₂SiF₂, bond to *N (a back bond)", "note": "Its own record lists a doubt. It's to the lowest product found. The first search's product gives +0.81 eV in r²SCAN+rVV10.", "r²SCAN+rVV10": -0.05, "HSE06-D3(BJ)": 0.04, "rev-vdW-DF2": -0.21, "RPBE": -0.28}, {"member": "2, (*N)SiF₃, bond to *N (a back bond)", "note": "Its own record lists a doubt.", "r²SCAN+rVV10": 0.25, "HSE06-D3(BJ)": 0.24, "rev-vdW-DF2": -0.06, "RPBE": -0.69}], "agreement": {"margin": 0.03, "all methods but RPBE": {"on_each_member's_sign": {"agree": 0, "disagree": 2}, "on_each_pair's_order": {"agree": 1, "disagree": 0}}, "all methods": {"on_each_member's_sign": {"agree": 0, "disagree": 2}, "on_each_pair's_order": {"agree": 0, "disagree": 1}}, "HSE06-D3(BJ) against r²SCAN+rVV10": {"on_each_member's_sign": {"agree": 1, "disagree": 1}, "on_each_pair's_order": {"agree": 1, "disagree": 0}, "mean_difference": 0.04, "mean_absolute_difference_as_percent_of_the_mean_size": 33.3, "mean_absolute_difference_in_changes_between_members_as_percent_of_their_mean_size": 33.3}, "rev-vdW-DF2 against r²SCAN+rVV10": {"on_each_member's_sign": {"agree": 1, "disagree": 1}, "on_each_pair's_order": {"agree": 1, "disagree": 0}, "mean_difference": -0.235, "mean_absolute_difference_as_percent_of_the_mean_size": 156.7, "mean_absolute_difference_in_changes_between_members_as_percent_of_their_mean_size": 50.0}, "RPBE against r²SCAN+rVV10": {"on_each_member's_sign": {"agree": 1, "disagree": 1}, "on_each_pair's_order": {"agree": 0, "disagree": 1}, "mean_difference": -0.585, "mean_absolute_difference_as_percent_of_the_mean_size": 390.0, "mean_absolute_difference_in_changes_between_members_as_percent_of_their_mean_size": 236.7}}}]}